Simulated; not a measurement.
{"formula": "V4Pd5", "space_group": "I4/mmm", "property": "electron–phonon coupling and superconductivity", "method": {"name": "An attempt at harmonic phonons and their coupling to the electrons by linear response in r²SCAN, without spin–orbit coupling", "program": "dft", "known_error": "In our tests, several metals that have been made had an imaginary phonon in PBEsol, and of the 48 that didn't, three had one in r²SCAN."}, "notes": ["The run wasn't on the structure given, but on the one to which it relaxes again in r²SCAN without moments.", "The remaining notes are on the crystal's structure and ground state.", "r²SCAN can give a metal moments that are too large, or that the real one lacks, and can choose the wrong order.", "r²SCAN's large moments on V made several metals' volumes over 5% too large in our tests."], "caution": "The crystal's structure or ground state is in some doubt; see the notes after the results.", "structure": {"cell": {"a": 8.263, "c": 3.806}, "sites": [["V", "8i", 0.3355, 0, 0], ["Pd", "2a", 0, 0, 0], ["Pd", "8h", 0.3318, 0.3318, 0]], "relaxed_in": "r²SCAN", "starting_structure": "a calculated one from the Alexandria database"}, "values": {"electron_phonon_coupling_lambda": null, "superconducting_temperature_K": null}, "ground_state": {"method": "r²SCAN", "program": "dft", "energy_above_hull_meV_per_atom": 42, "magnetic_order": "antiferromagnetic"}, "notes_on_the_results": {"notes": ["No value is given. The ground state has moments, which a run in PBEsol didn't keep, and this calculation is of the crystal without them.", "In r²SCAN it has an imaginary harmonic phonon, of 8.2i meV at q = (0.5, 0, 0.5) in the reciprocal axes of the cell that is given. The crystal may distort, or be held by its atoms' own motion, or the functional may be wrong. In that phonon, V has 84% of the atoms' mean square displacement and Pd 16%. That displacement is 80% along c and 20% in the plane of a and b. Of the mean square motion between V and its nearest neighbours (Pd and V), 22% is along the bonds and the rest across them.", "The remaining notes are on the crystal's structure and ground state.", "A non-collinear magnetic order, of which none was calculated, is likely to be lower.", "In its magnetic order, a distortion shifts atoms by up to 0.02 Å, which is averaged out in the structure that is given."]}, "run_times": {"this_property": ["r²SCAN single point, 2 runs (9 atoms): 8 s (81 k-points) and 11 s (648 k-points) on 4 vCPUs.", "r²SCAN relaxation (9 atoms, 320 k-points, 6 steps): 19 s on 4 vCPUs (Intel Xeon 6975P-C).", "r²SCAN DFPT electron–phonon coupling with its ground state, Boltzmann resistivity and Eliashberg equations, stopped early after an imaginary phonon (9 atoms, 192 k-points, 24-point q-mesh): 2.8 min on 60 vCPUs (Intel Xeon).", "Together these used 2.8 vCPU-hours."]}}